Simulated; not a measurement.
{"formula": "HgIn2NpI6", "space_group": "R3", "property": "magnetic ground state among collinear orders", "method": {"name": "r²SCAN+U (U = 1 eV on Np)", "program": "dft", "known_error": "Our tests don't give its error for the magnetic order of a compound of Np or Pu, and it can choose the wrong order, or give one to a crystal that really has none."}, "notes": ["The moments are spins alone, and a site's is that within a sphere whose radius is about 0.4 of its atom's shortest bond.", "A label such as I1 counts that element's sites, in the structure's order.", "The values with spin–orbit coupling rest on a further run, with no atom moved and the spins started along c. All the others leave it out. A small change in an actinide's spin doesn't show that the coupling matters little.", "The moments on neptunium are the spins alone, without the orbital moment, which opposes the spin and is usually as large or larger. The real moments on neptunium, and their order, may be quite different, or they may vanish.", "The nearest spins form triangles, whose three spins can't all be opposed. So a non-collinear order, which this search leaves out, may be lower."], "caution": "Some of these results are doubtful; see the notes after them.", "values": {"magnetic_order": "antiferromagnetic", "kind_of_order_is_decided_in_this_method": true, "net_moment_μB_per_formula_unit": 0.0, "site_moments_μB": {"Np": [3.22, -3.22], "I1": [0.04, -0.04], "I2": [0.05, -0.05]}, "with_spin_orbit": {"sizes_of_spin_moments_μB": {"Np": 3.06}}, "without_it_on_the_same_k_points": {"sizes_of_spin_moments_μB": {"Np": 3.22}}, "list_of_orders": [{"order": "the ground state's order (spins opposed in 2/3 of the Np–Np pairs at 8.38 Å and 2/3 at 9.38 Å)", "energy_meV_per_magnetic_atom": -1.7}, {"order": "spins opposed in 2/3 of the Np–Np pairs at 8.38 Å and 1/3 at 9.38 Å", "energy_meV_per_magnetic_atom": -0.9}, {"order": "spins opposed in none of the Np–Np pairs at 8.38 Å and all at 9.38 Å", "energy_meV_per_magnetic_atom": -0.3}, {"order": "parallel spins", "energy_meV_per_magnetic_atom": 0}]}, "structure": {"cell": {"a": 8.383, "c": 24.112}, "sites": [["Hg", "3a", 0, 0, 0], ["In", "3a", 0, 0, 0.1452], ["In", "3a", 0, 0, 0.67], ["Np", "3a", 0, 0, 0.4961], ["I", "9b", 0.0416, 0.3137, 0.4258], ["I", "9b", 0.0699, 0.7173, 0.2365]], "relaxed_in": "r²SCAN+U (U = 1 eV on Np)", "starting_structure": "a calculated one from the Alexandria database"}, "ground_state": {"method": "r²SCAN+U", "program": "dft", "energy_above_hull_meV_per_atom": 144}, "notes_on_the_results": {"notes": ["By their coarse meshes of k-points, the list's energies can be several meV off.", "The crystal's relaxation moved far from the starting structure.", "Spins are opposed in 2/3 of the Np–Np pairs at 8.38 Å and in 2/3 at 9.38 Å. The spins form alternating (012) layers, 6.2 Å apart. With its spins parallel, the net moment is 3.00 μB per formula unit, which counts the spin outside the spheres too. The spins lie 8.4 Å or more apart and hardly couple, so they would be paramagnetic at all but the lowest temperatures.", "This is the lowest state found from four collinear starts. The list's distances and energies, per Np, are from rougher runs with fewer k-points, on the structure relaxed from parallel spins. With the full k-points, and relaxed only where that promised a gain, this state lies 1.0 meV per Np below parallel spins. Relaxing this order promised next to no gain, so its structure is the one to which the parallel start relaxed.", "The electrons with a U may settle in several states, and this is the lowest that a search found in this cell.", "The ground state's band edges weren't searched for again with spin–orbit coupling, so its gap with that may be too wide."]}}